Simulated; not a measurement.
{"formula": "Ca2Co2B2P4O16(OH)2·4H2O", "space_group": "P-1", "property": "relaxed structure and formation energy", "method": {"name": "r²SCAN+U (U = 2.3 eV on Co)", "program": "dft", "known_error": "On oxides and halides with a U in our tests, it missed measured formation enthalpies by 0.03 eV per atom and volumes by 1% on average. Its competing phases and elements may have used any of our builds. Put on one zero, their energies agreed within 0.13 meV per atom in nine of ten, but about one magnetic run in fifty ended in another state."}, "notes": ["A learned potential took the relaxation's first steps, and DFT finished it. No distortion of lower symmetry was looked for, except any that an order of spins or orbitals brings, so the crystal may be unstable against one.", "The hull is built from a list of measured and predicted phases of these elements, in the same method. Most of those were relaxed by a learned potential and then loosely by DFT, which in a few left the potential's cell as it was.", "The formula unit of a net moment is CaCoH₅BP₂O₁₁.", "The energies of the metals with a U, and of O₂, F₂ and Cl₂, each have a shift that is fitted to measured formation enthalpies.", "The formation energy leaves out zero-point energy, which matters with so much hydrogen.", "A label such as H1 counts that element's sites, in the structure's order.", "Our list of phases has no other structure of this formula, so none was compared.", "In our tests on oxides, the gap in r²SCAN with a U missed measured ones by 0.5 eV on average, and was about as often too wide as too narrow.", "r²SCAN+U can choose the wrong magnetic order, or give one to a crystal that really has none."], "caution": "Some of these results are doubtful; see the notes after them.", "values": {"formation_energy_eV_per_atom": -2.096, "energy_above_hull_meV_per_atom": 0, "band_gap_eV": 3.89, "gap_is_direct": true, "least_direct_gap_eV": 3.89, "density_g_per_cm3": 2.86, "volume_Å3_per_atom": 9.77, "magnetic_order": "ferromagnetic", "kind_of_order_is_decided_in_this_method": false, "net_moment_μB_per_formula_unit": 3.0, "dimensions_of_bonding": 3, "is_polar": false, "nearest_neighbours_Å": {"H–O": 0.97, "B–O": 1.46, "P–O": 1.51, "Co–O": 2.03, "Ca–O": 2.34}, "neighbours": {"Ca": "6 O at 2.34 to 2.41 Å [CaO₆ octahedron, angles 76 to 109°; 1 more O at 3.18 Å]", "Co": "6 O at 2.03 to 2.16 Å [CoO₆ octahedron, angles 84 to 99°]", "H1": "1 O at 0.98 Å, facing 1 O at 1.71 Å (O–H···O 158°)", "H2, H3, H4 and H5": "1 O at 0.97 to 0.98 Å, facing 1 O at 1.79 to 1.94 Å (O–H···O 151 to 173°)", "B": "4 O (2 at 1.46, 1 at 1.47 and 1 at 1.48 Å)", "P1 and P2": "4 O at 1.51 to 1.59 Å", "O1 and O10": "1 P at 1.52 to 1.53 Å, 1 Co at 2.10 to 2.16 Å and 1 Ca at 2.34 to 2.35 Å", "O2": "2 H at 0.97 Å (109° apart) and 1 Ca at 2.35 Å", "O3": "1 P at 1.53 Å and 1 Ca at 2.41 Å", "O4": "1 P at 1.51 Å and 2 Ca at 2.34 and 2.39 Å", "O5": "2 H at 0.98 Å (110° apart) and 1 Co at 2.03 Å", "O6": "1 H at 0.98 Å, 1 B at 1.46 Å and 1 Co at 2.16 Å (B–O–Co 112°)", "O7, O9 and O11": "1 B at 1.46 to 1.48 Å and 1 P at 1.56 to 1.59 Å (B–O–P 122 to 135°)", "O8": "1 P at 1.54 Å and 2 Co at 2.10 and 2.12 Å"}, "shortest_distances_of_other_pairs_Å": {"Co–Co": 3.15, "Ca–Co": 3.35, "Ca–Ca": 3.51}, "lowest_mixture_of_other_formulas": [{"formula": "CaHPO4", "space_group": "P1", "share_of_atoms": 0.333, "formation_energy_eV_per_atom": -2.676, "structure_is_from": "the Materials Project"}, {"formula": "CoBPO4(OH)2", "space_group": "P3_121", "share_of_atoms": 0.262, "formation_energy_eV_per_atom": -1.993, "structure_is_from": "the Materials Project"}, {"formula": "CoHPO4·H2O", "space_group": "R-3", "share_of_atoms": 0.238, "formation_energy_eV_per_atom": -1.684, "structure_is_from": "the Materials Project"}, {"formula": "H3BO3", "space_group": "P-1", "share_of_atoms": 0.167, "formation_energy_eV_per_atom": -1.673, "structure_is_from": "the Materials Project"}], "energy_above_that_mixture_meV_per_atom": -2}, "structure": {"cell": {"a": 6.571, "b": 7.849, "c": 8.831, "alpha": 69.39, "beta": 83.89, "gamma": 74.23}, "sites": [["Ca", "2i", 0.0821, 0.0514, 0.1582], ["Co", "2i", 0.3244, 0.1759, 0.4036], ["H", "2i", 0.0781, 0.2752, 0.62], ["H", "2i", 0.0881, 0.5707, 0.1196], ["H", "2i", 0.161, 0.3647, 0.8876], ["H", "2i", 0.2677, 0.5541, 0.3207], ["H", "2i", 0.2744, 0.36, 0.6187], ["B", "2i", 0.461, 0.5184, 0.7909], ["P", "2i", 0.2055, 0.7638, 0.5484], ["P", "2i", 0.4388, 0.7885, 0.9349], ["O", "2i", 0.0026, 0.1852, 0.3626], ["O", "2i", 0.032, 0.3272, 0.9299], ["O", "2i", 0.1665, 0.76, 0.382], ["O", "2i", 0.2415, 0.9329, 0.9533], ["O", "2i", 0.2297, 0.2624, 0.5965], ["O", "2i", 0.327, 0.463, 0.2646], ["O", "2i", 0.327, 0.5564, 0.6517], ["O", "2i", 0.3517, 0.8908, 0.5383], ["O", "2i", 0.3635, 0.6496, 0.877], ["O", "2i", 0.3928, 0.1336, 0.1795], ["O", "2i", 0.4573, 0.3259, 0.895]], "relaxed_in": "r²SCAN+U (U = 2.3 eV on Co)", "before_relaxation": {"source": "a calculated one from the Materials Project", "space_group": "P-1", "cell": {"a": 6.613, "b": 7.96, "c": 8.923, "alpha": 69.41, "beta": 84.11, "gamma": 74.41}, "sites": [["Ca", "2i", 0.0869, 0.0492, 0.1595], ["Co", "2i", 0.3268, 0.1746, 0.4033], ["H", "2i", 0.0885, 0.2726, 0.6215], ["H", "2i", 0.0912, 0.5758, 0.1118], ["H", "2i", 0.1596, 0.3689, 0.8916], ["H", "2i", 0.2656, 0.5506, 0.3216], ["H", "2i", 0.2905, 0.3514, 0.6204], ["B", "2i", 0.4611, 0.5193, 0.7907], ["P", "2i", 0.203, 0.7629, 0.549], ["P", "2i", 0.438, 0.7863, 0.9357], ["O", "2i", 0.0036, 0.1856, 0.3607], ["O", "2i", 0.0337, 0.3255, 0.9346], ["O", "2i", 0.1602, 0.7568, 0.3844], ["O", "2i", 0.2395, 0.928, 0.9553], ["O", "2i", 0.2413, 0.2561, 0.5979], ["O", "2i", 0.3261, 0.462, 0.2635], ["O", "2i", 0.3267, 0.5568, 0.6518], ["O", "2i", 0.35, 0.8904, 0.536], ["O", "2i", 0.364, 0.6489, 0.8766], ["O", "2i", 0.3951, 0.1337, 0.1785], ["O", "2i", 0.4568, 0.3277, 0.8945]]}}, "notes_on_the_results": {"notes": ["Another state ties with parallel spins, which are shown by convention.", "Through its 6 O, Ca shares edges with 1 Ca and 1 Co, and corners with 5 P. Through its 6 O, Co shares edges with 1 Ca and 1 Co, and corners with 1 B and 4 P. Through its 4 O, B shares corners with 1 Co and 3 P. Through its 4 O, P1 shares corners with 2 Ca, 3 Co and 1 B. Through its 4 O, P2 shares corners with 3 Ca, 1 Co and 2 B.", "The formation energy is relative to fcc Ca, Co's fitted energy, H₂ molecules, α-rhombohedral B, black P (measured enthalpies usually start from red P or else from white P, which lies higher) and O₂'s fitted energy.", "The relaxed crystal is itself among the listed phases, one from the Materials Project, and the Materials Project or the COD lists a sample in its space group.", "The magnetic order is undecided, since the lowest states are too close to rank with confidence.", "Occupations of the d shells' natural orbitals, out of 1 for each spin, with U = 2.3 eV on Co: Co, majority 1.00 × 4, 0.99 and minority 1.00 × 2, 0.11, 0.09, 0.04.", "The electrons with a U may settle in several states, and this is the lowest that a search found in this cell.", "The band gap is direct, at the zone-boundary point k = (0.5, 0, 0). Both edges of the gap belong to the minority spin. Here k is in the reciprocal axes of the conventional cell."]}, "run_times": {"relaxation_and_ground_state": ["The learned potential PET-OMat, first guess at the structure, which DFT may not use (42 atoms): 17 s on 4 vCPUs (AMD EPYC).", "r²SCAN+U single point, 29 runs: from 9 s (42 atoms, 30 k-points, light settings) to 2.3 min (84 atoms, 60 k-points, spin-polarised) on 16 vCPUs, summing to 16 min.", "r²SCAN+U search for the lowest filling of the orbitals, 2 runs (42 atoms, 8 k-points, spin-polarised, light settings): 35 to 60 s each on 16 vCPUs (AMD EPYC).", "r²SCAN+U relaxation (42 atoms, 30 k-points, spin-polarised, 8 steps): 44 s on 16 vCPUs (AMD EPYC).", "r²SCAN+U single point with band energies, 2 runs (42 atoms, 120 k-points, spin-polarised): 52 s (bands at 25 k-points) and 1.9 min (bands at 116 k-points) on 16 vCPUs (AMD EPYC).", "Together these used 5.6 vCPU-hours."]}}